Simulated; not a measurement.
{"formula": "Ba2FePtO6", "space_group": "R-3m", "property": "relaxed structure and formation energy", "method": {"name": "r²SCAN+U (U = 2.5 eV on Fe)", "program": "our DFT code", "known_error": "On oxides and halides with a U in our tests, it missed measured formation enthalpies by 0.03 eV per atom and volumes by 1% on average. Its competing phases and elements may have used any of our builds. Put on one zero, their energies agreed within 0.13 meV per atom in nine of ten, but about one magnetic run in fifty ended in another state."}, "notes": ["A learned potential took the relaxation's first steps, and DFT finished it. No distortion of lower symmetry was looked for, except any that an order of spins or orbitals brings, so the crystal may be unstable against one.", "The values with spin–orbit coupling rest on a further run, with no atom moved and the spins started along c. All the others leave it out. In our tests on six compounds, our DFT code and VASP differed by 0.01 eV per atom on average in the coupling's effect on the formation energy.", "The hull is built from a list of measured and predicted phases of these elements, in the same method. Most of those were relaxed by a learned potential and then loosely by DFT, which in a few left the potential's cell as it was.", "The energies of the metals with a U, and of O₂, F₂ and Cl₂, each have a shift that is fitted to measured formation enthalpies.", "The states at the Fermi level are averaged over about 0.1 eV.", "A label such as Ba1 counts that element's sites, in the structure's order.", "The formation energy is relative to bcc Ba, Fe's fitted energy, fcc Pt and O₂'s fitted energy.", "Our list of phases has no other structure of this formula, so none was compared.", "The magnetic orders were compared without spin–orbit coupling, which is strong on Pt, and can change which is lowest.", "r²SCAN+U can choose the wrong magnetic order, or give one to a crystal that really has none."], "caution": "Some of these results are doubtful; see the notes after them.", "structure": {"cell": {"a": 5.767, "c": 28.607}, "sites": [["Ba", "6c", 0, 0, 0.1279], ["Ba", "6c", 0, 0, 0.2856], ["Fe", "6c", 0, 0, 0.4059], ["Pt", "3a", 0, 0, 0], ["Pt", "3b", 0, 0, 0.5], ["O", "18h", 0.154, 0.846, 0.4567], ["O", "18h", 0.1635, 0.8365, 0.0402]], "relaxed_in": "r²SCAN+U (U = 2.5 eV on Fe)", "before_relaxation": {"source": "a calculated one from the Alexandria database", "space_group": "R-3m", "cell": {"a": 5.835, "c": 29.031}, "sites": [["Ba", "6c", 0, 0, 0.1279], ["Ba", "6c", 0, 0, 0.2862], ["Fe", "6c", 0, 0, 0.407], ["Pt", "3a", 0, 0, 0], ["Pt", "3b", 0, 0, 0.5], ["O", "18h", 0.1539, 0.8461, 0.4561], ["O", "18h", 0.1639, 0.8361, 0.0397]]}}, "values": {"formation_energy_eV_per_atom": -2.007, "energy_above_hull_meV_per_atom": 10, "band_gap_eV": 0.0, "states_at_fermi_level_per_eV_per_atom": 0.33, "unenhanced_sommerfeld_coefficient_mJ_per_K2_per_mol_of_atoms": 0.77, "density_g_per_cm3": 7.52, "volume_Å3_per_atom": 13.73, "magnetic_order": "ferrimagnetic", "kind_of_order_is_decided_in_this_method": false, "net_moment_μB_per_formula_unit": 1.0, "formation_energy_with_spin_orbit_eV_per_atom": -2.024, "band_gap_with_spin_orbit_eV": 0.0, "states_at_fermi_level_with_spin_orbit_per_eV_per_atom": 0.49, "dimensions_of_bonding": 3, "is_polar": false, "nearest_neighbours_Å": {"Fe–O": 1.93, "Pt–O": 1.97, "Ba–O": 2.81}, "neighbours": {"Ba1 and Ba2": "12 O at 2.81 to 3.03 Å", "Fe": "6 O (3 at 1.93 and 3 at 2.12 Å) [FeO₆ octahedron, angles 78 to 99°]", "Pt1 and Pt2": "6 O at 1.97 to 2.00 Å [PtO₆ octahedron, angles 85 to 95°]", "O1 and O2": "1 Pt at 1.97 to 2.00 Å, 1 Fe at 1.93 to 2.12 Å (Pt–O–Fe 82 to 174°) and 4 Ba at 2.81 to 3.03 Å"}, "shortest_distances_of_other_pairs_Å": {"Fe–Pt": 2.69, "Ba–Fe": 3.4, "Ba–Pt": 3.51}, "lowest_mixture_of_other_formulas": [{"formula": "BaFeO3", "space_group": "R3m", "share_of_atoms": 0.5, "formation_energy_eV_per_atom": -2.208}, {"formula": "BaPtO3", "space_group": "P6_3cm", "share_of_atoms": 0.5, "formation_energy_eV_per_atom": -1.827, "structure_is_by_analogy": true}], "energy_above_that_mixture_meV_per_atom": 10}, "notes_on_the_results": {"notes": ["Through its 12 O, Ba1 shares faces with 7 Ba, 3 Fe and 4 Pt, and corners with 9 Ba and 3 Fe. Through its 12 O, Ba2 shares faces with 7 Ba, 4 Fe and 3 Pt, and corners with 9 Ba and 3 Pt. Through its 6 O, Fe shares faces with 7 Ba and 1 Pt, and corners with 3 Ba and 3 Pt. Through its 6 O, Pt1 shares faces with 8 Ba, and corners with 6 Fe. Through its 6 O, Pt2 shares faces with 6 Ba and 2 Fe, and corners with 6 Ba.", "The relaxed crystal is itself among the listed phases, one from Alexandria.", "The magnetic order is undecided, since the lowest states are too close to rank with confidence.", "In its magnetic order, a distortion shifts atoms by up to 0.03 Å, which is averaged out in the structure that is given.", "Occupations of the d shells' natural orbitals, out of 1 for each spin, with U = 2.5 eV on Fe: Fe, majority 1.00 × 3, 0.98 × 2 and minority 0.25 × 2, 0.14 × 2, 0.13.", "The electrons with a U may settle in several states, and this is the lowest that a search found in this cell.", "The crystal comes out as a metal with its U, which suits insulators: a U favours moments, and an order of charges or orbitals that would open a gap can be missed."]}, "run_times": {"relaxation_and_ground_state": ["The learned potential PET-OMat, first guess at the structure, which DFT may not use (20 atoms): 14 s on 4 vCPUs (AMD EPYC).", "Our DFT code, r²SCAN+U single point, 15 runs (20 atoms): from 12 s (108 k-points, light settings) to 34 s (108 k-points, spin-polarised, light settings) on 4 vCPUs (AMD EPYC), summing to 5.2 min.", "Our DFT code, r²SCAN+U single point, 18 runs (spin-polarised): from 10 s (20 atoms, 64 k-points, light settings) to 71 s (80 atoms, 32 k-points, light settings) on 16 vCPUs (AMD EPYC), summing to 6.4 min.", "Our DFT code, r²SCAN+U search for the lowest filling of the orbitals, 3 runs (20 atoms, 16 k-points, spin-polarised, light settings): 17 to 20 s each on 4 vCPUs (AMD EPYC), summing to 56 s.", "Our DFT code, r²SCAN+U relaxation, 6 runs (spin-polarised): from 17 s (20 atoms, 196 k-points, 5 steps) to 71 s (40 atoms, 100 k-points, 6 steps) on 16 vCPUs (AMD EPYC), summing to 4.9 min.", "Our DFT code, r²SCAN+U single point, 2 runs (20 atoms, 108 k-points, spin-polarised, light settings): 41 s each on 4 vCPUs (AMD EPYC).", "Our DFT code, r²SCAN+U single point (40 atoms, 64 k-points, spin-polarised, light settings): 51 s on 16 vCPUs (AMD EPYC).", "Our DFT code, r²SCAN+U single point with band energies, 3 runs (20 atoms, 392 k-points, spin-polarised): from 32 s (bands at 15 k-points) to 43 s (bands at 98 k-points) on 16 vCPUs (AMD EPYC), summing to 1.9 min.", "Our DFT code, r²SCAN+U single point with density of states (20 atoms, 64 k-points, 512-point k-mesh for the density of states, spin-polarised): 36 s on 16 vCPUs (AMD EPYC).", "Our DFT code, r²SCAN+U+SOC single point with density of states (20 atoms, 64 k-points, 512-point k-mesh for the density of states): 77 s on 16 vCPUs (AMD EPYC).", "Together these used 4.8 vCPU-hours."]}}